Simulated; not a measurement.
{"formula": "Rb2KCeBr6", "space_group": "P2_1/c", "property": "band gap", "method": {"name": "HSE06, without phonons or spin–orbit coupling", "program": "dft", "known_error": "We have no test on such magnets, and in our tests on 44 magnetic insulators of 3d metals HSE06 missed the measured gap by 0.7 eV on average."}, "notes": ["Coordinates of k are in the reciprocal axes of the conventional cell.", "The remaining notes are on the crystal's structure and ground state.", "r²SCAN+U can choose the wrong magnetic order, or give one to a crystal that really has none."], "caution": "The crystal's structure or ground state is in some doubt; see the notes after the results.", "values": {"band_gap_eV": 4.85, "gap_type": "direct", "valence_top_at": "zone-boundary point k = (0.5, 0, 0)", "conduction_bottom_at": "zone-boundary point k = (0.5, 0, 0)", "least_direct_gap_eV": 4.85, "sizes_of_the_largest_moments_within_atomic_spheres_μB": {"Ce": 0.99}}, "structure": {"cell": {"a": 7.984, "b": 8.6, "c": 13.887, "beta": 123.78}, "sites": [["Rb", "4e", 0.2157, 0.0808, 0.7468], ["K", "2a", 0, 0, 0], ["Ce", "2d", 0.5, 0, 0.5], ["Br", "4e", 0.1482, 0.1811, 0.4456], ["Br", "4e", 0.2614, 0.7137, 0.4346], ["Br", "4e", 0.3833, 0.0437, 0.2622]], "relaxed_in": "r²SCAN+U (U = 1 eV on Ce)", "starting_structure": "a calculated one from the Alexandria database"}, "ground_state": {"method": "r²SCAN+U", "program": "dft", "energy_above_hull_meV_per_atom": 16, "band_gap_eV": 2.15, "magnetic_order": "ferromagnetic", "kind_of_order_is_decided_in_this_method": false}, "notes_on_the_results": {"notes": ["Both edges belong to the majority spin.", "The valence bands are as high at Γ, to within 0.01 eV.", "The remaining notes are on the crystal's structure and ground state.", "The magnetic order is undecided, since the lowest states are too close to rank with confidence. The spins lie 8.0 Å or more apart and hardly couple, so they would be paramagnetic at all but the lowest temperatures."]}, "run_times": {"this_property": ["HSE06 single point with band energies (20 atoms, 12 k-points, bands at 7 k-points, spin-polarised): 7.9 min on 32 vCPUs (Intel Xeon)."]}}